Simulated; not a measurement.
{"material": "amorphous SiO₂/largely crystalline HfO₂ with an oxide layer of 75% Nb and 25% Ta", "family": "dipole layers between amorphous silica and largely crystalline hafnia", "design": {"dopant": "Ta", "codopant": "Nb", "share": 75}, "added_cations_1e14_per_cm2": {"Nb": 5.44, "Ta": 1.81}, "method": "Learned potentials made this structure. NEP89 quenched the two films, and PET-MAD relaxed them, and then, with every mass set to 25 u, melted the middle of the stack at 5000 K, held it at 3200 K for 4.5 ps, cooled it to 1400 K in 9 ps and then to 100 K, and relaxed it. r²SCAN at 500 eV (PAW, Γ point, dipole correction) then relaxed it for up to 12 steps, towards 0.12 eV/Å. Atoms tagged 0 stayed where the potentials put them, and those tagged 2 moved as one body. The undoped stacks' and crystalline oxides' values were calculated beforehand in the DFT code, with the same PAW files. A threshold shift is the vacuum step of a blank, which is the same stack with a layer of HfO₂, less this stack's.", "check_against_measurements": "This method missed its check: for six elements, differences between mean shifts were 0.32 V off, where 0.25 was allowed and predicting no change gives 0.44. That supports a large change's direction, and not its size. The other quantities are unchecked. No measured shift was compared for Nb.", "limits": "There is no silicon channel, gate metal or fixed charge, and the layer was put at the interface by hand. The potentials have no explicit long-range electrostatics. PET-MAD's energies favour large dipoles more than r²SCAN's do, so it probably exaggerates differences between layers. The slab's free faces can set its gap. The melt's height is fixed by an assumed volume for each oxide, which the added thickness mostly repeats.", "note": "This is one small glass. Its step scatters from glass to glass by 0.6 to 1.2 V, depending on the layer, so only the mean of many is a prediction. A state's shares are as the DFT code divides it among the atoms, and another division would give other shares.", "zero_of_the_shifts": "The blank only adds HfO₂ to HfO₂, which should shift nothing, yet its vacuum step lies 0.26 ± 0.05 V from that of the stack with no layer, for an unknown cause. So the zero of these shifts is unsure by about that much, and those from the blank were mostly more negative than the measured ones.", "threshold_shift_of_all_cells_V": {"mean": -0.292, "standard_error": 0.065, "cells": 128, "mean_from_the_stack_with_no_layer": -0.027}, "r2SCAN": {"vacuum_step_hafnia_less_silica_eV": -1.275, "slab_gap_eV": 3.7, "highest_filled_state_shares": {"Si": 0.01, "O": 0.95, "Hf": 0.01, "Nb": 0.03, "Ta": 0.0}, "lowest_empty_state_shares": {"Si": 0.03, "O": 0.34, "Hf": 0.01, "Nb": 0.6, "Ta": 0.03}, "threshold_shift_V": -0.867, "largest_force_left_eV_per_angstrom": 0.069, "dopants": {"Nb": {"effective_coordination_number": 4.38, "oxygen_bond_angstrom": 1.891, "share_of_its_oxygens_on_Si": 0.42, "share_of_its_oxygens_on_Hf": 0.33}, "Ta": {"effective_coordination_number": 4.96, "oxygen_bond_angstrom": 1.939, "share_of_its_oxygens_on_Si": 0.1, "share_of_its_oxygens_on_Hf": 0.7}}, "Si_O_Si_bridges": 40, "oxygens_on_one_Si": 16, "O_O_bonds": 0}, "structure_from_the_learned_potentials": {"cell_angstrom": [10.5, 10.5, 30.0], "elements": "Si Si O O O Si O Si Si O O Si O O Si O O O O O O Si O O Si Si Si Si O O O Si O O O O Si O Si O O O O O Si O O O Si O O Si O Si O O Si O O O Si O Si O O O O O Si O Si O Hf O Hf O O O O O O O O O Hf Hf Hf Hf O O O O O O O Hf Hf Hf O O O O O Hf Hf O O O O Hf O Hf O O O Hf O Hf Hf O Hf O O Hf O O O O Hf Hf Hf O Hf O O O O O Hf O Hf O O O O O Nb Nb O O O Nb O O Nb O O O Ta O O Nb O O Ta Nb O O O O O O", "tags": "1101001110111000010010110100001001100010000000110111110001011111001110111111111111212121212221121122212222212222121221221212122121211121211112221111111111111111111111111111", "positions_angstrom": [[1.135, 5.265, 17.275], [5.752, 7.512, 9.652], [6.332, 1.3, 5.305], [8.782, 1.077, 13.209], [5.314, 8.679, 8.513], [4.929, 1.329, 6.159], [4.952, 2.319, 11.011], [7.706, 4.105, 10.638], [3.371, 5.295, 13.557], [9.841, 3.925, 7.032], [5.782, 3.07, 13.401], [8.606, 0.125, 14.502], [8.053, 2.674, 11.329], [1.359, 10.039, 5.552], [8.41, 9.022, 7.499], [3.289, 8.158, 5.732], [5.456, 6.79, 6.528], [6.176, 4.461, 10.975], [3.045, 9.826, 7.745], [9.927, 9.384, 7.07], [4.445, 6.64, 10.121], [8.284, 3.799, 7.494], [2.494, 1.934, 10.527], [1.85, 5.717, 9.87], [10.483, 0.13, 6.197], [0.662, 6.581, 10.62], [7.74, 1.018, 6.08], [6.879, 6.454, 7.223], [4.402, 2.863, 6.239], [0.426, 1.409, 7.067], [0.588, 0.273, 10.025], [3.821, 6.833, 6.511], [3.861, 0.31, 5.469], [9.095, 1.042, 15.786], [8.492, 5.248, 11.463], [8.003, 7.577, 6.894], [0.567, 2.962, 7.459], [3.082, 6.84, 7.99], [0.923, 1.883, 10.242], [7.867, 2.301, 7.066], [8.279, 9.181, 9.091], [9.19, 0.723, 5.326], [6.716, 6.516, 8.842], [3.444, 5.372, 5.885], [4.472, 10.071, 8.518], [1.948, 3.514, 6.884], [7.843, 7.404, 16.359], [4.204, 10.464, 10.057], [2.856, 9.693, 6.115], [10.435, 6.032, 16.535], [4.05, 4.45, 14.857], [3.348, 5.827, 9.188], [6.883, 7.923, 10.792], [9.519, 5.248, 12.727], [8.104, 3.951, 9.086], [0.556, 2.949, 9.077], [3.469, 4.04, 6.834], [0.087, 2.178, 11.575], [7.447, 10.14, 6.861], [1.37, 8.028, 10.964], [5.231, 3.592, 11.958], [3.515, 6.834, 13.774], [9.224, 2.393, 12.405], [0.367, 5.772, 11.977], [3.98, 4.497, 8.34], [5.157, 0.792, 7.693], [3.94, 4.564, 12.223], [9.183, 8.99, 11.594], [3.83, 1.186, 11.053], [7.414, 4.981, 6.798], [8.475, 8.17, 10.358], [9.695, 7.07, 9.952], [9.221, 4.147, 19.242], [9.388, 5.478, 20.775], [7.708, 6.769, 20.544], [2.309, 2.22, 20.899], [9.348, 7.974, 21.034], [1.288, 7.823, 14.928], [1.431, 0.259, 15.596], [2.242, 8.799, 17.106], [5.212, 5.181, 20.122], [9.861, 9.219, 17.323], [2.348, 9.605, 24.686], [5.195, 7.428, 15.735], [2.346, 2.921, 23.16], [5.61, 9.095, 19.385], [5.846, 8.17, 23.166], [3.125, 7.521, 15.696], [4.096, 6.766, 22.68], [5.91, 2.684, 21.052], [9.348, 9.601, 24.691], [7.596, 9.288, 22.873], [2.346, 1.545, 24.633], [7.438, 2.801, 18.987], [9.126, 6.147, 13.976], [4.098, 0.256, 24.258], [2.292, 8.936, 19.056], [9.478, 9.276, 19.302], [2.347, 6.795, 24.636], [0.596, 9.288, 22.87], [0.599, 6.768, 22.679], [7.596, 8.316, 19.23], [0.596, 4.038, 22.868], [5.846, 2.922, 23.161], [7.598, 0.254, 24.259], [2.344, 4.353, 24.687], [7.595, 6.768, 22.68], [2.336, 5.39, 20.698], [4.095, 1.517, 22.677], [7.597, 5.505, 24.259], [0.599, 1.516, 22.675], [9.347, 2.921, 23.16], [9.302, 2.833, 20.979], [5.848, 4.35, 24.69], [5.83, 7.755, 21.023], [4.096, 5.505, 24.261], [7.598, 1.517, 22.676], [8.659, 5.675, 15.832], [0.597, 5.504, 24.258], [9.347, 6.792, 24.633], [0.426, 1.529, 20.441], [4.097, 4.039, 22.872], [2.325, 7.993, 21.026], [9.347, 8.171, 23.164], [3.783, 10.28, 19.562], [4.1, 9.291, 22.869], [9.347, 1.541, 24.629], [1.552, 2.126, 14.005], [2.348, 8.171, 23.163], [4.204, 1.503, 20.521], [0.598, 0.256, 24.256], [0.54, 5.048, 18.811], [3.897, 6.535, 20.651], [10.053, 2.262, 18.645], [5.846, 9.599, 24.695], [1.869, 4.756, 13.93], [9.347, 4.351, 24.688], [7.048, 4.664, 15.046], [7.621, 1.381, 20.535], [0.541, 7.806, 19.134], [0.668, 6.45, 20.586], [5.848, 1.539, 24.628], [7.597, 4.039, 22.87], [5.844, 6.79, 24.636], [5.901, 9.521, 17.448], [8.812, 3.886, 17.087], [0.481, 9.203, 15.839], [5.788, 3.445, 15.331], [9.636, 9.401, 14.451], [7.532, 5.337, 19.084], [3.725, 9.491, 14.92], [2.286, 3.308, 15.106], [8.117, 0.464, 18.542], [4.468, 2.612, 18.902], [2.913, 0.469, 14.292], [3.771, 1.948, 15.271], [1.389, 10.148, 12.913], [3.738, 0.664, 12.567], [8.48, 1.919, 17.318], [5.465, 4.371, 17.145], [1.307, 3.724, 16.667], [6.509, 8.623, 15.981], [9.508, 3.708, 13.31], [2.52, 6.032, 16.984], [5.803, 3.925, 18.893], [0.496, 9.583, 11.498], [4.077, 7.749, 19.026], [6.032, 0.165, 20.565], [9.296, 0.23, 20.795], [0.917, 10.387, 19.447], [7.125, 9.984, 14.721], [6.77, 2.152, 16.335]]}, "structure_after_r2SCAN": {"cell_angstrom": [10.5, 10.5, 30.0], "elements": "Si Si O O O Si O Si Si O O Si O O Si O O O O O O Si O O Si Si Si Si O O O Si O O O O Si O Si O O O O O Si O O O Si O O Si O Si O O Si O O O Si O Si O O O O O Si O Si O Hf O Hf O O O O O O O O O Hf Hf Hf Hf O O O O O O O Hf Hf Hf O O O O O Hf Hf O O O O Hf O Hf O O O Hf O Hf Hf O Hf O O Hf O O O O Hf Hf Hf O Hf O O O O O Hf O Hf O O O O O Nb Nb O O O Nb O O Nb O O O Ta O O Nb O O Ta Nb O O O O O O", "tags": "1101001110111000010010110100001001100010000000110111110001011111001110111111111111212121212221121122212222212222121221221212122121211121211112221111111111111111111111111111", "positions_angstrom": [[1.088, 5.337, 17.25], [5.762, 7.517, 9.658], [6.332, 1.3, 5.305], [8.754, 1.123, 13.21], [5.314, 8.679, 8.513], [4.929, 1.329, 6.159], [4.978, 2.353, 10.977], [7.716, 4.126, 10.637], [3.348, 5.322, 13.53], [9.841, 3.925, 7.032], [5.761, 3.1, 13.386], [8.587, 0.17, 14.497], [8.068, 2.7, 11.323], [1.359, 10.039, 5.552], [8.41, 9.022, 7.499], [3.289, 8.158, 5.732], [5.456, 6.79, 6.528], [6.195, 4.503, 10.995], [3.045, 9.826, 7.745], [9.927, 9.384, 7.07], [4.453, 6.643, 10.118], [8.284, 3.799, 7.494], [2.517, 1.984, 10.52], [1.856, 5.718, 9.858], [10.483, 0.13, 6.197], [0.685, 6.603, 10.606], [7.74, 1.018, 6.08], [6.879, 6.454, 7.223], [4.402, 2.863, 6.239], [0.426, 1.409, 7.067], [0.674, 0.261, 9.963], [3.821, 6.833, 6.511], [3.861, 0.31, 5.469], [9.054, 1.11, 15.774], [8.527, 5.271, 11.431], [8.003, 7.577, 6.894], [0.567, 2.962, 7.459], [3.082, 6.84, 7.99], [0.952, 1.873, 10.223], [7.867, 2.301, 7.066], [8.279, 9.181, 9.091], [9.19, 0.723, 5.326], [6.716, 6.516, 8.842], [3.444, 5.372, 5.885], [4.472, 10.071, 8.518], [1.948, 3.514, 6.884], [7.803, 7.48, 16.333], [4.204, 10.488, 10.053], [2.856, 9.693, 6.115], [10.398, 6.12, 16.5], [4.022, 4.493, 14.836], [3.357, 5.83, 9.188], [6.9, 7.926, 10.792], [9.546, 5.271, 12.702], [8.104, 3.951, 9.086], [0.556, 2.949, 9.077], [3.469, 4.04, 6.834], [0.086, 2.095, 11.553], [7.447, 10.14, 6.861], [1.408, 8.038, 10.962], [5.227, 3.621, 11.942], [3.487, 6.864, 13.732], [9.242, 2.402, 12.387], [0.394, 5.806, 11.968], [3.98, 4.497, 8.34], [5.157, 0.792, 7.693], [3.918, 4.572, 12.203], [9.218, 9.022, 11.572], [3.851, 1.224, 11.041], [7.414, 4.981, 6.798], [8.492, 8.184, 10.363], [9.719, 7.094, 9.936], [9.147, 4.271, 19.212], [9.308, 5.615, 20.735], [7.621, 6.9, 20.506], [2.226, 2.347, 20.872], [9.264, 8.105, 20.997], [1.258, 7.862, 14.879], [1.39, 0.303, 15.553], [2.172, 8.845, 17.07], [5.136, 5.341, 20.07], [9.799, 9.322, 17.29], [2.259, 9.755, 24.647], [5.157, 7.47, 15.692], [2.257, 3.071, 23.121], [5.528, 9.238, 19.343], [5.757, 8.32, 23.127], [3.081, 7.564, 15.655], [4.007, 6.916, 22.641], [5.832, 2.844, 20.992], [9.259, 9.751, 24.652], [7.507, 9.438, 22.834], [2.257, 1.695, 24.594], [7.369, 2.914, 18.939], [9.12, 6.17, 13.941], [4.009, 0.405, 24.219], [2.214, 9.069, 19.024], [9.402, 9.398, 19.268], [2.258, 6.945, 24.597], [0.508, 9.438, 22.831], [0.51, 6.917, 22.64], [7.519, 8.432, 19.196], [0.507, 4.188, 22.829], [5.758, 3.072, 23.122], [7.509, 0.404, 24.22], [2.255, 4.503, 24.648], [7.506, 6.918, 22.641], [2.264, 5.542, 20.677], [4.006, 1.667, 22.638], [7.508, 5.655, 24.22], [0.51, 1.666, 22.636], [9.258, 3.07, 23.121], [9.214, 2.97, 20.945], [5.759, 4.499, 24.65], [5.745, 7.91, 20.986], [4.007, 5.655, 24.222], [7.509, 1.666, 22.637], [8.624, 5.757, 15.8], [0.508, 5.654, 24.219], [9.258, 6.942, 24.594], [0.346, 1.646, 20.411], [4.008, 4.189, 22.833], [2.244, 8.143, 20.982], [9.258, 8.32, 23.125], [3.7, 10.424, 19.51], [4.011, 9.441, 22.83], [9.258, 1.69, 24.59], [1.537, 2.177, 13.976], [2.259, 8.321, 23.124], [4.113, 1.642, 20.472], [0.509, 0.405, 24.217], [0.472, 5.158, 18.782], [3.825, 6.682, 20.616], [9.992, 2.379, 18.627], [5.757, 9.749, 24.656], [1.847, 4.793, 13.917], [9.258, 4.501, 24.648], [7.032, 4.717, 15.006], [7.545, 1.515, 20.504], [0.466, 7.933, 19.103], [0.588, 6.581, 20.553], [5.759, 1.689, 24.589], [7.508, 4.189, 22.831], [5.755, 6.94, 24.596], [5.843, 9.602, 17.397], [8.764, 3.987, 17.053], [0.463, 9.235, 15.834], [5.761, 3.511, 15.304], [9.62, 9.451, 14.438], [7.456, 5.449, 19.059], [3.689, 9.538, 14.908], [2.252, 3.354, 15.1], [8.06, 0.581, 18.522], [4.36, 2.753, 18.867], [2.892, 0.523, 14.274], [3.735, 2.004, 15.274], [1.406, 10.189, 12.885], [3.758, 0.724, 12.563], [8.441, 2.016, 17.289], [5.442, 4.443, 17.117], [1.255, 3.797, 16.648], [6.455, 8.683, 15.943], [9.566, 3.728, 13.264], [2.483, 6.091, 16.969], [5.731, 4.04, 18.883], [0.537, 9.605, 11.463], [4.001, 7.895, 18.99], [5.948, 0.318, 20.516], [9.215, 0.359, 20.772], [0.837, 10.514, 19.415], [7.1, 10.037, 14.7], [6.732, 2.221, 16.308]]}, "run_times": ["melt and quench of 2 cells with the learned potential PET-MAD, 64 runs (172 atoms): 2,526 to 6,703 s each on 4 vCPUs (AMD EPYC, Intel Xeon).", "r²SCAN relaxation, 128 runs (172 atoms): 105 to 1,336 s each on 16 vCPUs (AMD EPYC, Intel Xeon).", "HSE06 single point, 4 runs (172 atoms): 536 to 884 s each on 16 vCPUs (AMD EPYC)."]}